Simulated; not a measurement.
{"molecule": "Ta(OH)2", "what": "How dihydroxotantalum ionises, takes up an electron and breaks into ions, in the gas", "formula": "H2O2Ta", "ligands": {"OH": "hydroxo"}, "about": "Each species is calculated as one molecule in vacuum, in its lowest form found. Molecules are chosen to fill series, and some have never been made.", "series": ["The ions of M(OH)2, in the gas", "The ions of Ta(OH)X, in the gas", "The ions of TaX2, in the gas", "The ions of TaF₂₋ₙ(OH)ₙ, in the gas", "The ions of TaCl₂₋ₙ(OH)ₙ, in the gas", "The ions of Ta(OH)ₙ, in the gas", "Ions by the loss of OH from M(OH)2, in the gas", "Ions by the loss of OH from Ta(OH)X, in the gas", "Ions by the loss of X from Ta(OH)X, in the gas", "Ions by the loss of X from TaX2, in the gas", "Ions by the loss of OH from Ta(OH)ₙ, in the gas"], "method": {"program": "PySCF 2.15.1, with density fitting. Our own code converges most of its orbitals, by direct minimisation, moves the atoms, and does some of its sums in a faster order.", "structures": "Relaxed in ωB97X-D3(BJ) and def2-TZVP (def2-SVP on C and H past 12 atoms), with core potentials beyond Kr, and with diffuse s and p functions for an anion. Differences of its forces gave the harmonic vibrations. Hirshfeld's charges and spins rest on spherical, spin-restricted Hartree–Fock atoms in their ground configurations, with fractional fillings.", "search": "A neutral's shapes, conformers and spins were searched with the learned potential OrbMol-v2, and then with DFT. Each ion was relaxed in its likely spins, first in def2-SVP, from the neutral's structure, from forms that the potential proposed and, with up to 8 atoms, from stretched and bent ones. It's the lowest form that any start reached, even if its bonds changed. Other isomers weren't searched for, and may lie lower.", "energies": "Differences of single points on those structures, with all electrons and scalar relativity (X2C), in x2c-TZVPPall with diffuse s, p and d functions (on H, x2c-TZVPall with a diffuse s). Each electronic state is the lowest found in ωB97X-D3(BJ), and the other methods start from it. Open shells are unrestricted, and so is a singlet where that was found to lower it. The main method is ωB97M-V, whose VV10 term is added after convergence, and B2GP-PLYP is a double hybrid. Each species has the spin that is lowest in ωB97M-V, unless all three other functionals put another lower. PBE0, and r²SCAN more so, tend to spread a hole or an extra electron too widely, which makes such ions too stable. An anion counts only if it holds its electron, in ωB97M-V and at its own structure, since the energy of one that doesn't depends on the basis.", "CCSD(T)": "On BHandHLYP's determinant of the same state, in x2c-QZVPPall with diffuse s to f functions (on H, x2c-TZVPPall with diffuse s and p). The empty orbitals are cut to the natural ones with fillings over about 10⁻⁴, and MP2 adds the rest. The valence is correlated, with the outer core of groups 1 to 12 and the filled d shell of groups 13 and 14. It isn't extrapolated to a complete basis.", "shared_terms": "Every method's value includes the same spin–orbit shift, from two-component X2C with Boettger's screening, in a split-valence basis, with 30% exact and 70% non-collinear Slater exchange, whose spin part is scaled where a transition metal's spin would otherwise change. In tests that scaling itself lowered a state by up to 0.14 eV (2% of an ionisation energy), and which states had it isn't recorded. The shift can also miss much of a degenerate level's lowering, which matters most in small radicals of heavy metals. Adiabatic values and thresholds are for 0 K, with the same unscaled zero-point energies. Vertical ones have none. An affinity is positive where the anion lies below the neutral.", "neutrals_whose_search_was_refined_in_PBE0-D3(BJ)_in_dft": ["Ta(OH)2", "Ta(OH)", "OH"]}, "checks_against_measurements": ["On 24 measured vertical ionisation energies of transition metals' compounds (d⁰ and d¹⁰ halides and oxides, metallocenes and two carbonyls), ωB97M-V is off by a mean of 0.22 eV (2.3%), which passes the limit of 5% that was set beforehand, as do its trends. It had no case like this one, so this counts as unchecked.", "On 23 measured adiabatic ionisation energies of transition metals' compounds (small oxides, carbonyls, Cp compounds and three monofluorides), ωB97M-V is off by a mean of 0.22 eV (2.9%), which passes the limit of 5% that was set beforehand, as do its trends. It had no case like this one, so this counts as unchecked.", "On 36 measured adiabatic electron affinities of transition metals' compounds (mostly oxides and carbonyls, with only two halides), ωB97M-V is off by a mean of 0.20 eV (9.8%), which passes the limit of 12% that was set beforehand, as do its trends. It had no case like this one, so this counts as unchecked.", "On 14 measured vertical detachment energies (two thirds of them of metal halides' closed-shell anions), ωB97M-V is off by a mean of 0.13 eV (2.7%), but that is too few to judge. It gave no value for 1 more. Its mean signed error is -2.0%, and its largest is 0.22 eV. Its differences between related molecules are 17% off, and 5 of the 5 that are clearly not zero have the right sign. The other methods' mean errors are PBE0-D3(BJ) 11.1% on 14, r²SCAN-D4 15.0% on 14, B2GP-PLYP-D3(BJ) 5.4% on 14, CCSD(T) 1.2% on 14.", "On 16 measured thresholds of dissociative ionisation (of halomethanes, three hydrides and three carbonyls), ωB97M-V is off by a mean of 0.25 eV (2.1%), which passes the limit of 3% that was set beforehand, as do its trends. It had no case like this one, so this counts as unchecked.", "Vertical affinities and the other thresholds have no check of their own."], "check_of_the_search": "120 of these molecules, of up to 25 atoms, were drawn at random and calculated again from other starts, with twice the search. Of 63 main-group ones, 59 kept their ionisation energies and adiabatic affinity within 0.05 eV (about 0.5% of an ionisation energy), and in 1 a value changed by over 0.2 eV or only one search found the ion. Of 57 with a transition metal, 54 kept their ionisation energies and adiabatic affinity within 0.05 eV (about 0.5% of an ionisation energy), and in none a value changed by over 0.2 eV or only one search found the ion.", "check_in_a_second_code": "Psi4 1.11 repeated ωB97M-V's single points for 56 small molecules drawn at random, from its own first guess and with no search for the electronic state. Of 99 adiabatic ionisation energies and affinities, 88 agree within 0.02 eV (about 0.2% of an ionisation energy, or 1% of an affinity), and 9 differ by over 0.1 eV. In 8 of those Psi4's total energies are the higher, as they would be if it stopped in a higher state. The median difference is 0.3 meV. ", "doubts": ["Some of these results are doubtful; see the notes after them."], "ionisation": {"vertical_ionisation_energy": {"eV": {"ωB97M-V": 7.32, "PBE0-D3(BJ)": 7.09, "r²SCAN-D4": 7.11, "B2GP-PLYP-D3(BJ)": 7.09, "CCSD(T)": 7.2}, "agreement": "They agree on its sign, and span 0.23 eV (3% of ωB97M-V's).", "of_which_eV": {"spin–orbit": 0.04}}, "adiabatic_ionisation_energy": {"eV": {"ωB97M-V": 7.09, "PBE0-D3(BJ)": 6.86, "r²SCAN-D4": 6.88, "B2GP-PLYP-D3(BJ)": 6.93, "CCSD(T)": 7.08}, "agreement": "They agree on its sign, and span 0.23 eV (3% of ωB97M-V's).", "of_which_eV": {"zero-point": 0.01, "spin–orbit": 0.05}}, "the_ion's_relaxation_from_the_neutral's_structure_in_ωB97M-V_eV": -0.24, "the_orbital_that_is_emptied_in_ωB97M-V": {"percent_on": {"Ta 6s": 65, "Ta 5d": 34}, "rms_radius_Å": 1.8, "without_that_electron_it_is_a": "triplet"}}, "attachment": {"vertical_electron_affinity": {"eV": {"ωB97M-V": 0.23, "PBE0-D3(BJ)": 0.33, "r²SCAN-D4": 0.17, "B2GP-PLYP-D3(BJ)": 0.24, "CCSD(T)": 0.34}, "agreement": "They agree on its sign, and span 0.17 eV (74% of ωB97M-V's).", "of_which_eV": {"spin–orbit": -0.2}}, "adiabatic_electron_affinity": {"eV": {"ωB97M-V": 0.37, "PBE0-D3(BJ)": 0.44, "r²SCAN-D4": 0.28, "B2GP-PLYP-D3(BJ)": 0.38, "CCSD(T)": 0.48}, "agreement": "They agree on its sign, and span 0.20 eV (54% of ωB97M-V's).", "of_which_eV": {"zero-point": 0.07, "spin–orbit": -0.21}}, "anion's_vertical_detachment_energy": {"eV": {"ωB97M-V": 0.54, "PBE0-D3(BJ)": 0.59, "r²SCAN-D4": 0.4, "B2GP-PLYP-D3(BJ)": 0.56, "CCSD(T)": 0.65}, "agreement": "They agree on its sign, and span 0.25 eV (46% of ωB97M-V's).", "of_which_eV": {"spin–orbit": -0.2}}, "the_ion's_relaxation_from_the_neutral's_structure_in_ωB97M-V_eV": -0.07, "the_extra_electron's_orbital_in_the_relaxed_anion_in_ωB97M-V": {"percent_on": {"Ta 5d": 96}, "rms_radius_Å": 1.4, "without_that_electron_it_is_a": "doublet"}}, "breaking": {"a_threshold_is": "The least energy that an electron has to bring, for two parts at rest in their lowest forms. An ion can appear later than that, since no barrier or rate of breaking is calculated, and attachment happens only at the molecule's resonances, which aren't calculated either. A negative threshold means that the step gives out energy. To break a bond into neutrals or an ion pair, an electron usually has to excite the molecule first, which can take several eV more than the energy given. Only the breaks that are listed were calculated, and another, such as one within a ligand or the loss of H2 or HX, may need less.", "breaks": [{"parts": [{"species": "Ta(OH)", "name": "hydroxotantalum", "spins": {"Ta(OH)": "triplet", "Ta(OH)⁺": "quartet", "Ta(OH)⁻": "quartet"}, "in_ωB97M-V_eV": {"adiabatic ionisation energy": 6.95, "adiabatic electron affinity": 0.44}}, {"species": "OH", "name": "hydroxyl radical", "spins": {"OH": "doublet", "OH⁺": "triplet", "OH⁻": "singlet"}, "in_ωB97M-V_eV": {"adiabatic ionisation energy": 12.98, "adiabatic electron affinity": 1.7}}], "thresholds": [{"bond dissociation energy at 0 K": "Ta(OH)2 → Ta(OH) + OH", "eV": {"ωB97M-V": 5.86, "PBE0-D3(BJ)": 5.78, "r²SCAN-D4": 6.06, "B2GP-PLYP-D3(BJ)": 5.95, "CCSD(T)": 5.81}, "agreement": "They agree on its sign, and span 0.28 eV (5% of ωB97M-V's).", "of_which_eV": {"zero-point": -0.17, "spin–orbit": 0.13}}, {"dissociative ionisation": "e⁻ + Ta(OH)2 → Ta(OH)⁺ + OH + 2 e⁻", "eV": {"ωB97M-V": 12.81, "PBE0-D3(BJ)": 12.44, "r²SCAN-D4": 12.61, "B2GP-PLYP-D3(BJ)": 12.73, "CCSD(T)": 12.77}, "agreement": "They agree on its sign, and span 0.37 eV (3% of ωB97M-V's).", "of_which_eV": {"zero-point": -0.13, "spin–orbit": 0.2}, "dissociation_energy_of_Ta(OH)2⁺_into_these_in_ωB97M-V_eV": 5.72}, {"dissociative ionisation": "e⁻ + Ta(OH)2 → Ta(OH) + OH⁺ + 2 e⁻", "eV": {"ωB97M-V": 18.84, "PBE0-D3(BJ)": 18.74, "r²SCAN-D4": 19.05, "B2GP-PLYP-D3(BJ)": 18.88, "CCSD(T)": 18.74}, "agreement": "They agree on its sign, and span 0.31 eV (2% of ωB97M-V's).", "of_which_eV": {"zero-point": -0.21, "spin–orbit": 0.13}, "dissociation_energy_of_Ta(OH)2⁺_into_these_in_ωB97M-V_eV": 11.75}, {"dissociative attachment": "e⁻ + Ta(OH)2 → Ta(OH)⁻ + OH", "eV": {"ωB97M-V": 5.43, "PBE0-D3(BJ)": 5.19, "r²SCAN-D4": 5.37, "B2GP-PLYP-D3(BJ)": 5.51, "CCSD(T)": 5.33}, "agreement": "They agree on its sign, and span 0.32 eV (6% of ωB97M-V's).", "of_which_eV": {"zero-point": -0.17, "spin–orbit": 0.16}, "dissociation_energy_of_Ta(OH)2⁻_into_these_in_ωB97M-V_eV": 5.79}, {"dissociative attachment": "e⁻ + Ta(OH)2 → Ta(OH) + OH⁻", "eV": {"ωB97M-V": 4.16, "PBE0-D3(BJ)": 4.21, "r²SCAN-D4": 4.45, "B2GP-PLYP-D3(BJ)": 4.22, "CCSD(T)": 4.04}, "agreement": "They agree on its sign, and span 0.41 eV (10% of ωB97M-V's).", "of_which_eV": {"zero-point": -0.17, "spin–orbit": 0.13}, "dissociation_energy_of_Ta(OH)2⁻_into_these_in_ωB97M-V_eV": 4.53}, {"ion pair": "e⁻ + Ta(OH)2 → Ta(OH)⁺ + OH⁻ + e⁻", "eV": {"ωB97M-V": 11.11, "PBE0-D3(BJ)": 10.87, "r²SCAN-D4": 11.0, "B2GP-PLYP-D3(BJ)": 11.0, "CCSD(T)": 10.99}, "agreement": "They agree on its sign, and span 0.24 eV (2% of ωB97M-V's).", "of_which_eV": {"zero-point": -0.13, "spin–orbit": 0.2}}]}], "notes": ["In ωB97M-V the lowest dissociative ionisation here is e⁻ + Ta(OH)2 → Ta(OH)⁺ + OH + 2 e⁻, at 12.81 eV. It's the lowest in the other methods too.", "In ωB97M-V the lowest dissociative attachment here is e⁻ + Ta(OH)2 → Ta(OH) + OH⁻, at 4.16 eV. It's the lowest in the other methods too."]}, "structures": [{"species": "Ta(OH)2", "spin": "doublet", "⟨S²⟩_in_ωB97M-V": 0.86, "spins_relaxed": ["doublet", "quartet"], "electronic_energies_of_other_low_spins_over_this_one_eV": {"quartet": {"ωB97M-V": 0.27, "PBE0-D3(BJ)": -0.06, "r²SCAN-D4": 0.0, "B2GP-PLYP-D3(BJ)": 0.1}}, "in_ωB97X-D3(BJ)": {"parts": [{"part": "Ta", "count": 1, "Hirshfeld_charge_e": 0.31, "Hirshfeld_spin": 1.0}, {"part": "OH", "count": 2, "distances_Å": {"Ta–O": 1.874}, "Hirshfeld_charge_e": -0.16, "Hirshfeld_spin": 0.0}], "angles_degrees": {"O–Ta–O": [180]}, "zero_point_energy_eV": 0.707, "harmonic_wavenumbers_cm⁻¹": "38 43 433 439 469 474 715 757 4018 4021", "atoms_Å": "Ta 0.000 0.000 0.000; O 1.849 -0.082 0.291; H 2.788 -0.128 0.444; O -1.851 0.077 -0.283; H -2.792 0.114 -0.421"}}, {"species": "Ta(OH)2⁺", "spin": "triplet", "⟨S²⟩_in_ωB97M-V": 2.0, "spins_relaxed": ["singlet", "triplet"], "electronic_energies_of_other_low_spins_over_this_one_eV": {"singlet": {"ωB97M-V": 0.02, "PBE0-D3(BJ)": 0.11, "r²SCAN-D4": 0.09, "B2GP-PLYP-D3(BJ)": 0.1, "note": "This is a mixture of spins (⟨S²⟩ is 0.79 in ωB97M-V), so the pure singlet's gap may differ much."}}, "starts_relaxed": {"by the learned potential": 40, "by DFT": 8}, "in_ωB97X-D3(BJ)": {"parts": [{"part": "Ta", "count": 1, "Hirshfeld_charge_e": 1.04, "Hirshfeld_spin": 1.94}, {"part": "OH", "count": 2, "distances_Å": {"Ta–O": 1.827}, "Hirshfeld_charge_e": -0.02, "Hirshfeld_spin": 0.03}], "angles_degrees": {"O–Ta–O": [136]}, "zero_point_energy_eV": 0.714, "harmonic_wavenumbers_cm⁻¹": "113 445 487 520 537 806 844 3880 3892", "atoms_Å": "Ta 0.000 0.000 0.000; O 1.629 -0.761 0.328; H 2.320 -1.408 0.499; O -1.714 -0.604 -0.194; H -2.481 -1.182 -0.251"}}, {"species": "Ta(OH)2⁻", "spin": "triplet", "⟨S²⟩_in_ωB97M-V": 2.04, "spins_relaxed": ["singlet", "triplet", "quintet"], "electronic_energies_of_other_low_spins_over_this_one_eV": {"singlet": {"ωB97M-V": 0.36, "PBE0-D3(BJ)": 0.29, "r²SCAN-D4": 0.01, "B2GP-PLYP-D3(BJ)": 0.21, "note": "This is a mixture of spins (⟨S²⟩ is 1.00 in ωB97M-V), so the pure singlet's gap may differ much. It's probably about twice as large."}}, "starts_relaxed": {"by the learned potential": 60, "by DFT": 11}, "in_ωB97X-D3(BJ)": {"parts": [{"part": "Ta", "count": 1, "Hirshfeld_charge_e": -0.41, "Hirshfeld_spin": 2.0}, {"part": "OH", "count": 2, "distances_Å": {"Ta–O": 1.947}, "Hirshfeld_charge_e": -0.3, "Hirshfeld_spin": 0.0}], "angles_degrees": {"O–Ta–O": [170]}, "zero_point_energy_eV": 0.633, "harmonic_wavenumbers_cm⁻¹": "93 181 195 206 264 598 649 4010 4014", "atoms_Å": "Ta 0.000 0.000 0.000; O 1.901 0.190 0.375; H 2.747 -0.006 -0.017; O -1.798 -0.338 -0.667; H -2.231 -0.723 -1.424"}}], "notes_on_the_results": {"doubts": ["The methods disagree on the spin of Ta(OH)2: the quartet is lower in PBE0-D3(BJ), by up to 0.06 eV. The relaxed Ta(OH)2 is taken as the doublet in every method.", "In the reference determinant of B2GP-PLYP-D3(BJ), Ta(OH)2 is a mixture of spins (⟨S²⟩ is 1.27, against 0.75 for a pure doublet), which makes B2GP-PLYP-D3(BJ) less sure.", "The singlet of Ta(OH)2⁺ lies too close to its triplet to be sure of its spin.", "In the reference determinant of B2GP-PLYP-D3(BJ), Ta(OH)2⁻ is a mixture of spins (⟨S²⟩ is 2.22, against 2.00 for a pure triplet), which makes B2GP-PLYP-D3(BJ) less sure.", "In the reference determinant of CCSD(T), Ta(OH) is a mixture of spins (⟨S²⟩ is 2.20, against 2.00 for a pure triplet), which makes CCSD(T) and B2GP-PLYP-D3(BJ) less sure.", "The doublet of Ta(OH)⁺ lies too close to its quartet to be sure of its spin.", "In the reference determinant of B2GP-PLYP-D3(BJ), Ta(OH)2⁻ at the neutral's structure is a mixture of spins (⟨S²⟩ is 2.30, against 2.00 for a pure triplet), which makes B2GP-PLYP-D3(BJ) less sure.", "In ωB97M-V, Ta(OH)2 at the anion's structure is a mixture of spins (⟨S²⟩ is 0.95, against 0.75 for a pure doublet), and no energy is corrected for that."]}, "run_times": ["ωB97X-D3(BJ) relaxations of a neutral species, with its vibrations, and its single points in four functionals and with spin–orbit coupling, and its ions at that structure, its Hartree–Fock orbitals and its dipole in small fields, in PySCF, 3 runs (2 to 5 atoms): 21 to 592 s each on 4 vCPUs (AMD EPYC).", "CCSD(T) in a quadruple-zeta basis, in PySCF, 6 runs (5 atoms): 129 to 354 s each on 8 vCPUs (AMD EPYC).", "search over the ions' shapes, conformers and spins, with the learned potential OrbMol-v2, 2 runs (3 to 5 atoms): 20 to 32 s each on 4 vCPUs (Intel Xeon).", "ωB97X-D3(BJ) relaxations of a cation, with its vibrations, and its single points in four functionals and with spin–orbit coupling, in PySCF, 3 runs (2 to 5 atoms): 16 to 395 s each on 4 vCPUs (AMD EPYC, Intel Xeon).", "ωB97X-D3(BJ) relaxations of an anion, with its vibrations, and its single points in four functionals and with spin–orbit coupling, in PySCF, 3 runs (2 to 5 atoms): 16 to 893 s each on 4 vCPUs (AMD EPYC, Intel Xeon).", "CCSD(T) in a quadruple-zeta basis, in PySCF, 6 runs (2 to 3 atoms): 8 to 214 s each on 4 vCPUs (AMD EPYC, Intel Xeon)."]}